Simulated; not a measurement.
{"formula": "KInTe2", "space_group": "I4/mcm", "property": "Seebeck coefficient against doping and temperature", "of": {"carriers": "electrons"}, "method": {"name": "Boltzmann equation at a constant relaxation time, on r²SCAN's bands with spin–orbit coupling and without rVV10", "program": "The DFT code and BoltzTraP2 26.3.1", "known_error": "In our only tests with gaps over 1 eV in r²SCAN, on three oxides and TiCoSb, whose gaps reach 2.2 eV, it fell short of all 14 measured coefficients, typically by a third."}, "notes": ["BoltzTraP2 interpolated the bands from 164 k-points that symmetry leaves distinct, and misses further points near the edges by about 1 meV.", "Each mass is that of one parabolic band with as many electrons and the same conductivity or Seebeck coefficient.", "The values without an axis are for grains of all orientations side by side.", "While one sign of carrier conducts, the coefficient depends on how the relaxation time changes with energy, and not on its length. The second set of values has scattering in proportion to the density of states, which in doped crystals missed measurements by more, nearly always falling short, and sometimes had the wrong sign.", "Doping only moves the Fermi level in the static crystal's bands, which is crude at 10²¹ per cm³. Phonon drag and polarons are left out, and whether the crystal can be so doped or so heated isn't calculated.", "The remaining notes are on the crystal's structure and ground state.", "The gap in r²SCAN+rVV10 is typically 20 to 30% too narrow, by our tests.", "With spin–orbit coupling a gap in r²SCAN+rVV10 is usually too narrow, so it needn't be nearer the real one than the gap without."], "structure": {"cell": {"a": 8.603, "c": 7.329}, "sites": [["K", "4a", 0, 0, 0.25], ["In", "4b", 0, 0.5, 0.25], ["Te", "8h", 0.1769, 0.6769, 0]], "relaxed_in": "r²SCAN+rVV10", "starting_structure": "a measured one from the Crystallography Open Database"}, "values": {"net_doping_per_cm3": [1e+18, 1e+19, 1e+20, 1e+21], "seebeck_coefficient_microvolt_per_K": {"300 K": [-341, -159, -73, -46], "600 K": [-458, -270, -145, -75], "900 K": [-557, -366, -209, -96]}, "seebeck_coefficient_with_scattering_by_density_of_states_microvolt_per_K": {"300 K": [-288, -113, -3, 8], "600 K": [-375, -184, -35, 15], "900 K": [-438, -244, -77, 1]}, "seebeck_coefficient_by_axis_microvolt_per_K": {"a": {"300 K": [-340, -158, -64, -39], "600 K": [-449, -260, -128, -64], "900 K": [-537, -346, -187, -84]}, "c": {"300 K": [-342, -161, -85, -51], "600 K": [-471, -284, -165, -82], "900 K": [-581, -390, -231, -104]}}, "conductivity_over_relaxation_time_1e18_per_ohm_m_s": {"300 K": [0.09, 0.87, 7.6, 56], "600 K": [0.082, 0.81, 7.3, 51], "900 K": [0.072, 0.71, 6.5, 44]}, "conductivity_over_relaxation_time_by_axis_1e18_per_ohm_m_s": {"a": {"300 K": [0.082, 0.79, 6.4, 36], "600 K": [0.073, 0.71, 5.9, 32], "900 K": [0.06, 0.59, 5.0, 28]}, "c": {"300 K": [0.11, 1.0, 9.9, 98], "600 K": [0.1, 1.0, 10, 87], "900 K": [0.097, 0.97, 9.5, 77]}}, "undoped_seebeck_coefficient_microvolt_per_K": {"900 K": -392}, "undoped_seebeck_coefficient_with_scattering_by_density_of_states_microvolt_per_K": {"900 K": -653}, "undoped_seebeck_coefficient_by_axis_microvolt_per_K": {"a": {"900 K": -322}, "c": {"900 K": -487}}, "undoped_conductivity_over_relaxation_time_1e18_per_ohm_m_s": {"900 K": 0.0048}, "undoped_conductivity_over_relaxation_time_by_axis_1e18_per_ohm_m_s": {"a": {"900 K": 0.0041}, "c": {"900 K": 0.0061}}, "undoped_carriers_of_each_sign_per_cm3": {"900 K": 5e+16}, "fermi_level_above_the_conduction_band_bottom_eV": {"300 K": [-0.04, 0.04, 0.21, 0.46], "600 K": [-0.14, -0.01, 0.18, 0.44], "900 K": [-0.27, -0.09, 0.13, 0.41]}, "conductivity_mass_in_electron_masses": {"300 K": [0.31, 0.32, 0.37, 0.5], "600 K": [0.34, 0.35, 0.39, 0.56], "900 K": [0.39, 0.4, 0.43, 0.63]}, "seebeck_mass_in_electron_masses": {"300 K": [0.3, 0.31, 0.54, 1.6], "600 K": [0.38, 0.4, 0.62, 1.3], "900 K": [0.55, 0.57, 0.74, 1.1]}, "highest_power_factor_over_relaxation_time_1e10_W_per_m_K2_s": {"300 K": 13, "600 K": 31, "900 K": 45}, "doping_at_that_power_factor_per_cm3": {"300 K": 8e+20, "600 K": 7e+20, "900 K": 6e+20}, "seebeck_coefficient_at_that_power_factor_microvolt_per_K": {"300 K": -52, "600 K": -90, "900 K": -124}, "with_a_coefficient_of_at_least_100_microvolt_per_K": {"highest_power_factor_over_relaxation_time_1e10_W_per_m_K2_s": {"300 K": 2.3, "600 K": 29}, "doping_at_that_power_factor_per_cm3": {"300 K": 3e+19, "600 K": 5e+20}, "seebeck_coefficient_at_that_power_factor_microvolt_per_K": {"300 K": -100, "600 K": -100}}, "gap_of_these_bands_eV": 1.21}, "ground_state": {"method": "r²SCAN+rVV10", "program": "dft", "energy_above_hull_meV_per_atom": 0, "magnetic_order": "none"}, "notes_on_the_results": {"notes": ["The bands have a gap of 1.21 eV, against a gap of 1.32 eV without spin–orbit coupling.", "Within 0.3 eV of their bottom, the conduction bands have minima at the zone-boundary point k = (1, 0, 0) (one valley) and at a point near k = (0.01, 0, 0.54) (2 valleys, 0.20 eV higher). Here k is in the reciprocal axes of the conventional cell. Valleys with a barrier of under 15 meV between them count as one.", "The undoped values hang on the gap, and the coefficient above all on the assumption that electrons and holes have the same relaxation time. At 900 K they hold only for a perfect crystal, since a real one's defects can outnumber so few carriers. At 300 and 600 K the gap is too wide for the sums to give them.", "The highest power factor is sought among the dopings of 10¹⁷ to 10²¹ per cm³ that give the coefficient the carriers' own sign, and leave the Fermi level within 0.5 eV of the gap. At 300 and 600 K its coefficient is under 100 μV/K in size, so the carriers' own conduction of heat would leave a poor thermoelectric."]}, "run_times": {"this_property": ["r²SCAN single point, 2 runs (8 atoms): 7 s (32 k-points) and 8 s (144 k-points) on 4 vCPUs.", "r²SCAN single point with band energies, 2 runs (8 atoms, 32 k-points): 5 s (bands at 12 k-points) and 12 s (bands at 37 k-points) on 4 vCPUs.", "r²SCAN+SOC single point with band energies, 3 runs (8 atoms, 32 k-points): from 47 s (bands at 23 k-points) to 51 s (bands at 107 k-points) on 4 vCPUs, summing to 2.5 min.", "BoltzTraP2, band interpolation and Boltzmann transport (8 atoms, 7 bands, 164 irreducible k-points): 4 s on 4 vCPUs (AMD EPYC).", "BoltzTraP2, band interpolation and search for valleys (8 atoms, 7 bands, 164 irreducible k-points): 3 s on 4 vCPUs (AMD EPYC).", "Together these used 12 vCPU-minutes."]}}